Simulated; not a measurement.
{"formula": "Pt4B", "space_group": "R-3m", "property": "surface energy and work function", "of": {"face": "(0 1 -1 2)", "termination": "2 Pt, with Pt2B at 0.60 Å beneath it as cut"}, "method": {"name": "r²SCAN on a slab", "program": "dft", "known_error": "In our r²SCAN tests, work functions were 0.2 eV too low on average and up to 0.7 (37 faces of 16 crystals), and five elements' mean surface energies within 21% of measurement; compounds' are untested."}, "notes": ["The surface stress is rough: in our test on one face of a metal, it went from 0.8 to 1.9 N/m with the mesh and the thickness.", "The cut breaks 34.9 Pt–Pt (2.77 to 2.90 Å) and 5.8 Pt–B (2.14 Å) bonds per nm², for the two new faces together.", "The slab is bare and stoichiometric. A learned potential (PET-OMat) chose its cut and starting positions, from which r²SCAN relaxed it. A reconstruction may have been missed, and no other thickness was tried.", "The values leave out spin–orbit coupling."], "structure": {"cell": {"a": 5.558, "c": 15.843}, "sites": [["Pt", "6c", 0, 0, 0.0873], ["Pt", "18h", 0.1663, 0.8337, 0.2427], ["B", "6c", 0, 0, 0.3344]], "relaxed_in": "r²SCAN", "starting_structure": "a guess, made by putting other elements into another crystal's structure, and relaxing or resizing it with learned potentials", "slab": {"atoms": 30, "thickness_A": 12.3, "surface_cell": {"a": 5.56, "b": 6.18, "gamma": 90.0}}}, "values": {"surface_energy_J_per_m2": 1.65, "work_function_eV": 5.51, "tensile_surface_stress_averaged_over_directions_N_per_m": 2.7, "outer_atoms_move_out_from_slab_middle_A": {"Pt": -0.16}}, "ground_state": {"method": "r²SCAN", "program": "dft", "energy_above_hull_meV_per_atom": 25, "magnetic_order": "none"}, "notes_on_the_results": {"notes": ["The remaining notes are on the crystal's structure and ground state.", "Another structure of this formula, one from our own calculations in space group Pmma, lies 8 meV per atom below the crystal."]}, "run_times": {"this_property": ["The learned potential PET-OMat, first guess at the structure, which DFT may not use (10 atoms): 8 s on 4 vCPUs (Intel Xeon).", "The learned potential PET-OMat, screening and relaxations of candidate slabs, 3 runs (at most 112 atoms): from 52 s (1 face) to 3.5 min (13 faces) on 16 vCPUs (AMD EPYC), summing to 6.4 min.", "r²SCAN relaxation in a fixed cell, 3 runs (30 atoms, cell with vacuum, 5 steps): from 20 s (49 k-points) to 31 s (42 k-points) on 16 vCPUs (AMD EPYC), summing to 82 s.", "r²SCAN single point, 6 runs: from 18 s (30 atoms, 100 k-points, cell with vacuum) to 41 s (30 atoms, 90 k-points, cell with vacuum) on 16 vCPUs (AMD EPYC), summing to 3.2 min.", "Together these used 2.9 vCPU-hours.", "These runs were for 3 cuts of its faces together."]}}